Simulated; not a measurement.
{"formula": "ScNbCr4", "space_group": "F-43m", "property": "optical response and colour of a metal", "method": {"name": "r²SCAN", "program": "dft", "known_error": "In our tests on 21 metals, its reflectance near 633 nm missed the measured one by 4 percentage points in the median, but by 19 to 28 in copper, TiN and AuAl₂, and in an earlier test by 38 in VN."}, "notes": ["The spectrum is that of independent particles, without local fields or spin–orbit coupling. The free electrons' damping isn't calculated, but taken as 0.1 eV. The transitions between bands are smeared by 0.1 eV, and their lifetimes, which would smooth peaks and dips, are left out.", "A reflectance is a flat surface's at normal incidence, and the colour is that of its mirror reflection in daylight. They and ε are means over polarisations. The film is free-standing and has that mean ε, and the sunlight is AM1.5G. The sphere is far smaller than the wavelength, and a value for a range is a mean over photon energy.", "These are the figures of the magnetic order that is given, and can change much with that order. The plasma energy and colour can be far off if the moments are false. Its magnetic order, with its orbitals, has less symmetry than the structure, and so adds to any difference between polarisations. Domains, or warmth, would average that part out.", "The lowest plasmon is taken as the first energy at which ε₁ rises through zero with an ε₂ under 2, or under 5 if that zero is sharp. The strongest peak of energy loss can lie far higher. Over 8 eV ε₁ often grazes zero, so the plasmon can be many eV wide, and another zero could have counted. Its energy hasn't been tested against measurement.", "The remaining notes are on the crystal's structure and ground state.", "r²SCAN puts the magnetic metals Cr, Fe and Co too low in energy beside many of their compounds, so one that has been made can seem unstable, most of all where that element is among its competing phases.", "r²SCAN can give a metal moments that are too large, or that the real one lacks, and can choose the wrong order."], "caution": "The crystal's structure or ground state is in some doubt; see the notes after the results.", "values": {"unscreened_plasma_energy_of_free_electrons_eV": 1.96, "polarisation_of_plasmon_and_onset": "in the direction in which the crystal conducts best", "lowest_plasmon_eV": 9.59, "interband_onset_eV": null, "reflectance_percent": {"450 nm": 58, "550 nm": 61, "633 nm": 61, "650 nm": 61}, "permittivity_at_633_nm": {"ε1": 1.3, "ε2": 34}, "interband_ε2": {"0.5 eV": 62, "0.75 eV": 54, "1 eV": 52, "1.25 eV": 48, "1.5 eV": 38, "2 eV": 33, "3 eV": 20, "5 eV": 9.8}, "colour_CIELAB": {"L*": 82, "a*": -1, "b*": 2, "C*": 3}, "sunlight_absorbed_by_an_opaque_piece_percent": 38, "daylight_through_a_10_nm_film_percent": 14, "width_of_hyperbolic_range_eV": null, "absorption_of_a_small_sphere_in_water_um2_per_um3": {"400 to 700 nm": 10, "700 to 1350 nm": 3.1}, "mean_interband_ε2_from_800_to_2500_nm": 50}, "structure": {"cell": {"a": 7.103}, "sites": [["Sc", "4a", 0, 0, 0], ["Nb", "4c", 0.25, 0.25, 0.25], ["Cr", "16e", 0.625, 0.625, 0.625]], "relaxed_in": "r²SCAN", "starting_structure": "a calculated one from the Alexandria database"}, "ground_state": {"method": "r²SCAN", "program": "dft", "energy_above_hull_meV_per_atom": 205, "magnetic_order": "antiferromagnetic", "kind_of_order_is_decided_in_this_method": false}, "notes_on_the_results": {"notes": ["The free electrons' plasma energy is 1.96 eV (2.4 along c, 1.8 along b and 1.7 along a). The plasmon is given for light polarised in the direction in which the crystal conducts best. That polarisation's ε₁ first rises through zero at 0.35 eV, but with an ε₂ of 120 that is too damped to count as a plasmon. The lowest zero that is sharp, or has little loss, is the plasmon at 9.59 eV.", "For light polarised in the direction in which the crystal conducts best, the ε₂ of the transitions between bands is already over 1 at 0.3 eV, the lowest energy that is looked at, so no onset is given. A clear window, in which it stays under 1 just above the plasmon, is looked for only where the plasmon lies under 5 eV.", "At 633 nm, by axis, ε is −0.42 + 42i along b, 0.34 + 28i along c and 4.1 + 32i along a. Depending on the polarisation, the reflectance runs from 59 to 65%, a contrast of 6 points.", "The absorption of a small sphere of it in water has no strong, clear peak between 0.5 and 5 eV, but rises to 50 μm² per μm³ by 5 eV. The sphere's plasmon needs ε₁ near −3.5 and a small ε₂.", "From 1.94 eV to 2.22 eV, ε₁ is negative for one polarisation and positive for another, and that is the widest of several such stretches. But to count as hyperbolic it has to be larger in size than ε₂ in both, and no such range is 0.05 eV wide. Within that stretch it comes nearest at 2.07 eV, where ε is −3.8 + 39i along b and 3.0 + 32i along a.", "The order of its spins splits polarisations that the structure makes alike, so its contrast between polarisations and any hyperbolic range may owe something to that order, and aren't given as values.", "The remaining notes are on the crystal's structure and ground state.", "The magnetic order is undecided, since the lowest states are too close to rank with confidence.", "In its magnetic order, a distortion strains the crystal by up to 2.4% and shifts atoms by up to 0.02 Å, which is averaged out in the structure that is given."]}, "run_times": {"this_property": ["r²SCAN single point with independent-particle optics (12 atoms, 500 k-points, 196 bands, k·p interpolation between the k-points, spin-polarised): 3.0 min on 16 vCPUs (AMD EPYC)."]}}